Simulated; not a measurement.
{"formula": "PbBr2", "space_group": "Pnma", "property": "an insulator's optical gap, which is its quasiparticle gap less the exciton's binding", "method": {"name": "G₀W₀ with the Bethe–Salpeter equation, starting from the crystal as relaxed in r²SCAN+rVV10", "program": "dft", "as_run": ["Optical gap by G₀W₀ and the Bethe–Salpeter equation, in the DFT code, from r²SCAN's states on its structure from r²SCAN+rVV10. Spin–orbit coupling, phonons and the ions' screening are left out."], "by_quantity": ["optical gap: G₀W₀ and the Bethe–Salpeter equation, for the lowest exciton, which may be dark or indirect; estimated for the indirect exciton, with the direct one at 4.52 eV"], "in_general": "The lowest singlet exciton's binding energy is taken off G₀W₀'s gap from r²SCAN, which copper can make 1 eV too low. Spin–orbit coupling, phonons and the ions' screening are left out. The result missed 45 measured optical gaps above 3 eV by 0.4 eV on average, against HSE06's 0.8. It was 0.3 eV too high in d⁰ and f⁰ oxides under 5 eV, probably partly because our basis is incomplete, and averaged 0.3 too low above 5 eV. The DFT code calculates the quasiparticle levels and solves the equation. Our own scripts extrapolate both in k-points and basis, subtract the binding from the gap, and use the Wannier–Mott formula for an exciton that is too wide.", "caveats": ["No parameter was fitted to measurement, but r²SCAN is G₀W₀'s usual start here because it came nearest to measured gaps in tests, which may have included this crystal."]}, "notes": ["Optical gap by G₀W₀ and the Bethe–Salpeter equation, in the DFT code, from r²SCAN's states on its structure from r²SCAN+rVV10. Spin–orbit coupling, phonons and the ions' screening are left out."], "values": {"optical_gap_by_G₀W₀_and_the_Bethe–Salpeter_equation_in_eV": "4.38 (estimated for the indirect exciton, with the direct one at 4.52 eV)", "energy_of_the_lowest_direct_exciton_by_G₀W₀_and_the_Bethe–Salpeter_equation_in_eV": 4.52, "excess_of_the_least_direct_gap_over_the_band_gap_by_G₀W₀_before_the_exciton_in_eV": 0.14, "binding_energy_of_the_exciton_that_the_optical_gap_counts_in_eV": 0.28, "band_gap_by_G₀W₀_before_the_exciton_in_eV": 4.66, "is_found_to_have_a_dark_or_weak_lowest_exciton_with_no_bright_line_within_0.4_eV_(counted_as_no_if_its_brightness_isn't_calculated)": false}, "structure": {"cell": {"a": 8.004, "b": 4.725, "c": 9.581}, "sites": [["Pb", "4c", 0.2344, 0.25, 0.0895], ["Br", "4c", 0.0172, 0.25, 0.8384], ["Br", "4c", 0.1419, 0.25, 0.4206]], "relaxed_in": "r²SCAN+rVV10", "starting_structure": "a measured one from the Crystallography Open Database"}, "notes_on_the_results": {"notes": ["Band gap by G₀W₀: 4.66 eV, indirect, from a point near k = (0.39, 0.45, 0.03) to a point near k = (0.37, 0, 0.41). The least direct gap is 4.80 eV, at a point near k = (0.37, 0, 0.37). Here k is in the reciprocal axes of the conventional cell.", "On r²SCAN's bands, all moved by one shift, the equation binds the lowest singlet exciton by 0.29 eV below the least direct gap, with an electronic permittivity of 4.98 in the random-phase approximation, after numerical corrections to the 0.33 and 0.30 eV that meshes of 54 and 96 k-points give. On G₀W₀'s own levels, by a run on a coarse mesh, that becomes 0.28 eV.", "The lowest singlet is bright.", "Optical gap: 4.38 eV, with a numerical error of about 0.08 eV. That is an estimate of the indirect exciton's energy. Only the direct exciton is calculated, which lies at 4.52 eV, and the indirect one is taken to be bound as strongly. Light makes an indirect exciton only with a phonon, so absorption begins weakly.", "Spin–orbit coupling narrows r²SCAN's gap by 0.67 eV, which isn't included."], "on_the_method": {"caveats": ["Optical gap: 4.38 eV, with a numerical error of about 0.08 eV. That is an estimate of the indirect exciton's energy."], "uncertainty_of_the_calculation": {"optical gap": "0.08 eV"}}}, "run_times": {"this_calculation": ["G₀W₀@r²SCAN quasiparticle energies with their ground state, 4 runs (12 atoms): from 63 s (2 k-points, 879 bands, 100 eV screening cutoff) to 24 min (2 k-points, 1,856 bands, 165 eV screening cutoff) on 4 vCPUs (AMD EPYC), summing to 33 min.", "G₀W₀@r²SCAN quasiparticle energies with their ground state, 2 runs (12 atoms): 7.9 min (16 k-points, 879 bands, 100 eV screening cutoff) and 35 min (2 k-points, 3,561 bands, 260 eV screening cutoff) on 16 vCPUs (Intel Xeon).", "r²SCAN+rVV10 single point with band energies (12 atoms, 45 k-points, bands at 2 k-points): 8 s on 4 vCPUs (AMD EPYC).", "r²SCAN single point, 2 runs (12 atoms): 7 s (45 k-points) and 12 s (108 k-points) on 4 vCPUs (AMD EPYC).", "r²SCAN single point with band energies, 4 runs (12 atoms): from 7 s (45 k-points, bands at 56 k-points) to 13 s (45 k-points, bands at 77 k-points) on 16 vCPUs, summing to 37 s.", "r²SCAN single point with band energies, 4 runs (12 atoms): from 5 s (45 k-points, bands at 4 k-points) to 11 s (108 k-points, bands at 14 k-points) on 4 vCPUs (AMD EPYC), summing to 36 s.", "r²SCAN DFPT permittivity and Born charges with their ground state (12 atoms, 32 k-points, 32-point k-mesh for the field's response in a reduced basis, 224-point k-mesh for the sum of the electric susceptibility): 65 s on 16 vCPUs (AMD EPYC).", "BSE@r²SCAN singlet and triplet excitons with their ground state and RPA screening, 5 runs (12 atoms): from 28 s (16 k-points, 18 valence and 12 conduction bands, 291 empty bands in the screening, 50 eV screening cutoff) to 5.1 min (96 k-points, 18 valence and 12 conduction bands, 291 empty bands in the screening, 50 eV screening cutoff) on 16 vCPUs, summing to 13 min.", "BSE@G₀W₀@r²SCAN singlet exciton with its quasiparticle energies and ground state (12 atoms, 54 k-points, 18 valence and 12 conduction bands, 823 empty bands in the screening, 100 eV screening cutoff): 34 min on 16 vCPUs (Intel Xeon).", "r²SCAN+SOC single point with band energies (12 atoms, 45 k-points, with a search for the band edges over many further k-points): 6.2 min on 16 vCPUs (Intel Xeon).", "Together these used 28 vCPU-hours."]}}